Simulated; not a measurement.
{"formula": "CdSnP2", "space_group": "I-42d", "property": "sound speeds, the Debye temperature, and rough estimates of the thermal conductivity", "method": {"name": "Christoffel's equation for sound, starting from the crystal as relaxed in vdW-DF3-opt2", "program": "VASP 6.6.1", "run_in": "vdW-DF3-opt2", "by_quantity": ["Debye temperature, longitudinal speed of sound, transverse speed of sound: vdW-DF3-opt2, from the elastic constants"], "in_general": "The elastic constants, from strained cells in the ground state's own method, give the speeds and the Debye temperature. Cahill's model gives the conductivity of a glass, and Slack's formula a rough one for the crystal, with no scattering calculated and the anharmonicity guessed from Poisson's ratio. In our test on 51 measured crystals, with r²SCAN's elastic constants, Slack's was typically off by a factor of 2.6, either way. The ground state's own program gives the stresses. Our own scripts fit the elastic constants to them, and apply the published formulas."}, "values": {"longitudinal_sound_speed_of_a_polycrystal_in_km/s": 4.56, "shear_sound_speed_of_a_polycrystal_in_km/s": 2.44, "Debye_mean_of_the_sound_speeds_in_km/s": 2.7, "highest_sound_speed_in_any_direction_in_km/s": 4.86, "lowest_sound_speed_in_any_direction_in_km/s": 1.93, "acoustic_impedance_of_a_polycrystal_in_MRayl": 21.7, "Debye_temperature_from_the_elastic_constants_in_K": 273, "least_lattice_thermal_conductivity_at_300_K_by_Cahill's_model_in_W/(m_K)": 0.57, "lattice_thermal_conductivity_at_300_K_by_Slack's_formula_in_W/(m_K)": 3.7}, "structure": {"cell": {"a": 5.931, "c": 11.636}, "sites": [["Cd", "4a", 0, 0, 0], ["Sn", "4b", 0, 0, 0.5], ["P", "8d", 0.2546, 0.25, 0.125]], "relaxed_in": "vdW-DF3-opt2", "starting_structure": "a calculated one from the Materials Project"}, "notes_on_the_results": {"notes": ["Sound, from the elastic constants by VASP's vdW-DF3-opt2: in a polycrystal 4.56 km/s lengthwise and 2.44 in shear, from a bulk modulus of 60.8 GPa, a shear modulus of 28.4 GPa and a density of 4.75 g/cm³. Its acoustic impedance is 21.7 MRayl.", "The three waves' speeds in km/s are 4.24, 2.85 and 2.84 along a; 4.19, 2.85 and 2.85 along c. Over all directions they range from 1.93 to 4.86.", "Debye temperature: 273 K, from a mean speed of 2.70 km/s, which is over the single crystal's directions and weights the slowest waves most.", "Cahill's model gives 0.57 W/(m K) at 300 K for the conductivity that its lattice would have as a glass, which is roughly the least that it could have.", "Slack's formula gives 3.7 W/(m K) at 300 K, for 8 atoms in the primitive cell and a Grüneisen parameter of 1.76, which is only guessed from Poisson's ratio, 0.30. No scattering of phonons was calculated."]}, "run_times": {"this_calculation": ["The learned potential PET-OMat, finite-difference Hessian to precondition DFT's relaxation, 4 runs (8 atoms): 15 to 17 s each on 4 vCPUs (AMD EPYC), summing to 65 s.", "VASP, vdW-DF3-opt2 relaxation in a fixed cell for the elastic constants, 4 runs (8 atoms, 12×12×12 k-mesh): from 9.2 min (2 steps) to 34 min (3 steps) on 16 vCPUs, summing to 77 min.", "Together these used 21 vCPU-hours."]}}